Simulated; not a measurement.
{"what": "the Si 2p and O 1s XPS lines at a defect", "defect": "a vacancy of O", "place": "5.5 Å into the amorphous SiO₂ from interface 2, strained Si₀.₇₅Ge₀.₂₅(110) under SiO₂", "stack": "SiO₂ on strained Si₀.₇₅Ge₀.₂₅(110)", "series": ["XPS lines: the O vacancy in a stack of SiO₂ on strained Si₀.₇₅Ge₀.₂₅(110), by its depth at interface 2, strained Si₀.₇₅Ge₀.₂₅(110) under SiO₂"], "model": "The clean cell has 231 atoms and is 10.9 × 11.5 Å in the plane. It repeats 19 Å of Si₀.₇₅Ge₀.₂₅ and 12 Å of amorphous SiO₂, with no vacuum. In the plane the Si₀.₇₅Ge₀.₂₅ has r²SCAN's lattice constant of Si (a = 5.444 Å). The alloy has its share of Ge in each plane, at random, but its atoms that bond to the film's anions are all Si, and so are those that bear H. Its band edges are those of a 16-atom cell, which in r²SCAN lay within 0.06 eV (about 10% of the gap) of the mean of six random 64-atom ones. The film is one small, fully bonded network of about 2.3 g/cm³, which stands in for the glass. The channel's atoms with one, two and three bonds to O number 10, 1 and 0 at interface 1, and 10, 0 and 0 at interface 2. The cell has the bonds of a model of SiO₂ on Si(110). That is one of 48 networks that were annealed by switching bonds under a model of springs, with six H atoms on chosen sorts of site. The learned potential PET-MAD relaxed the lowest, and r²SCAN chose among eight for a low energy, a clean gap, a small field in the channel and a usual density. The cell was aged until 47 anneals and pushes with PET-MAD proposed nothing that r²SCAN put 0.01 eV lower. r²SCAN then relaxed its atoms and its period. A real interface has many local structures, and this is only one.", "method": "XPS binding energies by ΔSCF in VASP 6.6.1, with plane waves to 420 eV and PAW potentials, in the screened hybrid HSE06, the meta-GGA r²SCAN and the GGA PBEsol, each self-consistent. A binding energy is the total energy with one core electron taken from one atom, less the ground state's, with the atoms held. The valence electrons relax about the hole. The hole is spherical and has no spin, and the other core electrons are frozen, so there are no multiplets, spin–orbit splittings, satellites or widths. The structures were relaxed beforehand in our DFT code's HSE06. The runs have the one k-point (¼, ¼, ¼). The electron leaves the cell, and the hole's periodic images are removed by this study's own solution of Komsa and Pasquarello's model, with the layers' calculated optical permittivities. That leaves a lone hole at its nearest interface, with the thick layer on each side going on for ever, and with any layer of under 8.5 Å between them as it is. No layer has free carriers. The defect has the lowest form that a search found near its site, from starts that were built by rule or proposed by learned potentials. It's named as it was built, and its bonds show what it became. Only a few of the added and near atoms have a hole. Most near ones were picked for a bond to an added atom or for the largest change of their potential in our DFT code, so they aren't typical. Each charge has the spin that a search for lower electronic states found in our DFT code, and keeps it with the hole. Of the charges that stayed at the defect, those given are up to three that HSE06 has lowest as the Fermi level crosses the gap of Si₀.₇₅Ge₀.₂₅, with the one at its top, and the neutral one of a bare O vacancy. None under −4 was tried, and those over +4 only for some impurities and added protons. The defect's own images are removed by that model too, with static permittivities, and its cell is lined up with the clean stack at the far atoms. The PAW files are Ge_d_GW, H, O and Si_GW. VASP's warning from BRMIX comes once, as a charged cell's run starts from neutral atoms' densities, and is harmless there. Where mixing didn't settle, a run went on by direct minimisation, and any error from FEXCP is that first try's.", "known_errors": "Against measurements, this study's HSE06 values (r²SCAN's at metals) were off on average by 0.32 eV (28.4%) in 55 shifts of atoms at interfaces or defects (with the right sign in 50 of the 51 of 0.3 eV or more), 0.33 eV (12.1%) in 16 shifts between layers (with the right sign in 16 of the 16 of 0.3 eV or more) and 0.42 eV (42% of a typical shift of 1 eV) in 38 lines counted from another element's or from a metal's Fermi level. Our marks are 25% with nine right signs in ten for each of the first two groups, and 0.5 eV for the third. By those, the first misses. Without GeO₂'s values, whose miss led us to change Ge's PAW file, the first group was 0.29 eV (26.6%) off, and the first misses. 49 more measured values have no calculated one. A measured peak's assignment to a bonding is itself often inferred, and some were measured on another shell, as Ga's and Ge's 3d. Of the shifts in the first two groups, Si's 36 were 0.20 eV (10.8%) off; O's 12 were 0.50 eV (32.1%) off. As a test of the frozen core, HSE06's shifts between gas molecules were set against all-electron ΔSCF in PySCF: Si 2p was, on average over 5 shifts, 0.26 eV (12%) too large; O 1s was, on average over 15 shifts, 0.02 eV (1%) off. In r²SCAN, a cell of twice the area moved six shifts in three clean stacks by up to 0.04 eV (4% of a shift of 1 eV), and a 4 × 4 mesh of k-points by up to 0.01. A shift between two layers includes this model's interface dipole. Its error can only be judged from the band offsets, which have the functional's own error too. Over this study's defects the size checks average 0.02, 0.03 and 0.07 eV at charges 0, ±1 and ±2 (about 9, 3 and 6% of the initial-state changes), though far-reaching forms have none. At ±3 and ±4, where few have one, the correction for the defect's images averages 0.4 eV (25%). No higher charge has one, so those are the least sure. ", "notes": ["A hole and its periodic images can pull an empty level under the filled ones, and the lowest state then has electrons in that level, which sudden photoemission need not put there. Where that happened or was likely, or the run didn't settle, the value is instead that of the state which direct minimisation reaches from the ground state's orbitals, with no empty bands, of which VASP warns. That is so in PBEsol for Si138 in charge 0."], "conventions": "A shift is positive where the binding energy is higher, and counts from a layer's mean line in the clean stack: Si 2p from that of the Si₀.₇₅Ge₀.₂₅ and O 1s from that of the amorphous SiO₂. A mean line is that of the layer's regular inner atoms, with their mean initial state and the mean screening of up to three of them. A shift's initial-state part is that of the core's Kohn–Sham level in the ground state, and its final-state part is the rest, which comes from how the hole is screened. Each binding energy is calculated as a difference from the same line in a gas, and put on an absolute scale by the measured Si 2p at 107.3 eV in SiH₄ (as given in Ozaki, arXiv:1607.05544, 2016) and O 1s at 539.9 eV in H₂O (as given in Huang, J. Chem. Theory Comput., 20, 7990, 2024). A shift uses no measured value. The valence edge of Si₀.₇₅Ge₀.₂₅ is its bulk's, at the layer's middle in the clean stack, in each functional's own bands, and a crystal's includes spin–orbit coupling. Its distance from this cell's last filled level is our DFT code's, with r²SCAN's for PBEsol. A measurement from the Fermi level is higher by that level's height over the edge. An IAO charge is an atom's charge in our DFT code's intrinsic atomic orbitals, in HSE06, without the hole. Atoms keep their numbers in the clean stack. A depth counts from the plane that divides two layers, which an interface's own atoms can lie on either side of. Both interfaces are strained Si₀.₇₅Ge₀.₂₅(110) under SiO₂. Added atoms follow the last. A change is an atom's binding energy with the defect, less its own in the clean stack. Places in Å count from the defect's centre, with z across the layers. A size check is what a cell of twice the area, relaxed again, would add to a line's initial-state part, going by the potential at that atom in our DFT code's HSE06. The values don't include it.", "mean_lines_of_the_clean_stack": [{"line": "Si 2p", "layer": "Si₀.₇₅Ge₀.₂₅", "inner_atoms": 54, "of_which_a_hole_counts_in_the_mean": 1, "shift_eV": "the zero", "Si 2p binding energy from the valence edge of Si₀.₇₅Ge₀.₂₅, eV": {"HSE06": 99.41, "r²SCAN": 99.53, "PBEsol": 99.83}, "standard_deviation_of_their_initial_state_shifts_in_PBEsol_eV": 0.06, "slope_of_the_layer's_initial_state_shifts_along_z_in_PBEsol_eV_per_nm": 0.01, "part of the line that is screening by the other layers, in the continuum model, eV": 0.02}, {"line": "Si 2p", "layer": "amorphous SiO₂", "inner_atoms": 17, "of_which_a_hole_counts_in_the_mean": 3, "shift_eV": {"HSE06": 3.91, "r²SCAN": 4.02, "PBEsol": 3.64}, "Si 2p binding energy from the valence edge of Si₀.₇₅Ge₀.₂₅, eV": {"HSE06": 103.31, "r²SCAN": 103.55, "PBEsol": 103.47}, "standard_deviation_of_their_initial_state_shifts_in_PBEsol_eV": 0.13, "slope_of_the_layer's_initial_state_shifts_along_z_in_PBEsol_eV_per_nm": 0.03, "part of the line that is screening by the other layers, in the continuum model, eV": -0.26}, {"line": "O 1s", "layer": "amorphous SiO₂", "inner_atoms": 34, "of_which_a_hole_counts_in_the_mean": 3, "shift_eV": "the zero", "O 1s binding energy from the valence edge of Si₀.₇₅Ge₀.₂₅, eV": {"HSE06": 532.33, "r²SCAN": 532.63, "PBEsol": 532.78}, "standard_deviation_of_their_initial_state_shifts_in_PBEsol_eV": 0.12, "slope_of_the_layer's_initial_state_shifts_along_z_in_PBEsol_eV_per_nm": 0.03, "part of the line that is screening by the other layers, in the continuum model, eV": -0.22}], "the_same_atoms_in_the_clean_stack": [{"atom": "Si138", "place": "5.0 Å into the amorphous SiO₂ from interface 1", "bonds_angstrom": {"O191": 1.604, "O190": 1.606, "O183": 1.619, "O201": 1.628}, "iao_charge": 1.86, "Si 2p shift, eV": {"HSE06": 4.07, "r²SCAN": 4.18, "PBEsol": 3.8}, "parts_of_PBEsol's_shift_eV": {"initial_state": 1.4, "final_state": 2.4}}, {"atom": "Si149", "place": "4.3 Å into the amorphous SiO₂ from interface 2", "bonds_angstrom": {"O214": 1.616, "O201": 1.618, "O213": 1.62, "O164": 1.624}, "iao_charge": 1.84, "Si 2p shift, eV": {"HSE06": 3.92, "r²SCAN": 4.02, "PBEsol": 3.64}, "parts_of_PBEsol's_shift_eV": {"initial_state": 1.38, "final_state": 2.26}}, {"atom": "O190", "place": "4.7 Å into the amorphous SiO₂ from interface 1", "bonds_angstrom": {"Si132": 1.6, "Si138": 1.606}, "bond_angles_degrees": [154], "iao_charge": -0.93, "O 1s shift, eV": {"HSE06": 0.02, "r²SCAN": 0.02, "PBEsol": 0.02}, "parts_of_PBEsol's_shift_eV": {"initial_state": -0.06, "final_state": 0.08}}], "with_the_defect": [{"charge": "0", "net_spin_moment_mu_B": 0, "Fermi levels at which our DFT code's HSE06 has it lowest of the charges that stayed at the defect, in eV over the valence edge of Si₀.₇₅Ge₀.₂₅ where that layer comes nearest, in a gap of 0.9 eV": [0.0, 0.9], "place": "5.5 Å into the amorphous SiO₂ from interface 2", "new_bonds_angstrom": {"Si138–Si149": 2.55}, "atoms_with_a_hole": [{"atom": "Si138", "which": "1.3 Å from the defect's centre", "place": "5.3 Å into the amorphous SiO₂ from interface 1", "bonds_angstrom": {"O190": 1.623, "O191": 1.628, "O183": 1.63, "Si149": 2.548}, "iao_charge": 1.43, "Si 2p shift, eV": {"HSE06": 3.51, "r²SCAN": 3.57, "PBEsol": 3.28}, "parts_of_PBEsol's_shift_eV": {"initial_state": 1.44, "final_state": 1.84}, "change_eV": {"HSE06": -0.56, "r²SCAN": -0.61, "PBEsol": -0.52}, "parts_of_PBEsol's_change_eV": {"initial_state": 0.04, "final_state": -0.56}, "size_check_eV": 0.02}, {"atom": "Si149", "which": "1.4 Å from the defect's centre", "place": "4.5 Å into the amorphous SiO₂ from interface 2", "bonds_angstrom": {"O214": 1.63, "O213": 1.639, "O164": 1.643, "Si138": 2.548}, "iao_charge": 1.38, "Si 2p shift, eV": {"HSE06": 3.34, "r²SCAN": 3.4, "PBEsol": 3.11}, "parts_of_PBEsol's_shift_eV": {"initial_state": 1.4, "final_state": 1.71}, "change_eV": {"HSE06": -0.57, "r²SCAN": -0.62, "PBEsol": -0.53}, "parts_of_PBEsol's_change_eV": {"initial_state": 0.01, "final_state": -0.54}, "size_check_eV": 0.02}, {"atom": "O190", "which": "2.5 Å from the defect's centre", "place": "4.9 Å into the amorphous SiO₂ from interface 1", "bonds_angstrom": {"Si132": 1.611, "Si138": 1.623}, "bond_angles_degrees": [153], "iao_charge": -0.92, "O 1s shift, eV": {"HSE06": -0.1, "r²SCAN": -0.1, "PBEsol": -0.1}, "parts_of_PBEsol's_shift_eV": {"initial_state": 0.08, "final_state": -0.18}, "change_eV": {"HSE06": -0.12, "r²SCAN": -0.12, "PBEsol": -0.12}, "parts_of_PBEsol's_change_eV": {"initial_state": 0.14, "final_state": -0.26}, "size_check_eV": 0.0}], "near_atoms_angstrom": {"Si138": [-0.04, -0.17, -1.32], "Si149": [-0.62, 0.81, 0.97], "O213": [0.46, 0.95, 2.18], "O191": [1.35, -0.82, -1.85], "O190": [-1.21, -1.21, -1.76], "O183": [-0.25, 1.2, -2.18], "O214": [-1.06, 2.3, 0.48], "O164": [-1.92, 0.21, 1.77], "O211": [2.2, -1.3, 2.0], "O212": [-0.21, -2.09, 2.75], "Si159": [-1.43, 2.08, -2.83], "Si148": [1.57, 1.84, 2.96], "Si156": [2.67, -1.53, -2.5], "H127": [-3.47, -1.83, 0.72], "Si152": [1.35, -2.02, 3.17], "Si132": [-2.44, -1.68, -2.69], "O220": [-2.85, 1.91, -2.06]}, "PBEsol's initial-state changes of the near atoms' lines, with no hole, eV": {"Si138 2p": 0.04, "Si149 2p": 0.01, "O213 1s": 0.08, "O191 1s": 0.07, "O190 1s": 0.14, "O183 1s": 0.03, "O214 1s": 0.01, "O164 1s": 0.03, "O211 1s": 0.07, "O212 1s": 0.05, "Si159 2p": 0.02, "Si148 2p": 0.08, "Si156 2p": 0.11, "Si152 2p": 0.03, "Si132 2p": 0.09, "O220 1s": 0.01}}], "agreement_of_the_functionals_on_the_changes": {"margin": 0.1, "all methods": {"on_each_atom's_sign": {"agree": 3, "disagree": 0}, "on_each_pair's_order": {"agree": 2, "disagree": 0, "too_close_to_tell": 1}}, "r²SCAN against HSE06": {"on_each_atom's_sign": {"agree": 3, "disagree": 0}, "on_each_pair's_order": {"agree": 2, "disagree": 0, "too_close_to_tell": 1}, "mean_difference": -0.0333, "mean_absolute_difference_as_percent_of_the_mean_size": 8.0, "mean_absolute_difference_in_changes_between_atoms_as_percent_of_their_mean_size": 11.1}, "PBEsol against HSE06": {"on_each_atom's_sign": {"agree": 3, "disagree": 0}, "on_each_pair's_order": {"agree": 2, "disagree": 0, "too_close_to_tell": 1}, "mean_difference": 0.0267, "mean_absolute_difference_as_percent_of_the_mean_size": 6.4, "mean_absolute_difference_in_changes_between_atoms_as_percent_of_their_mean_size": 8.9}}, "median minutes for one hole on 32 CPUs, with each functional starting from the last one's orbitals": {"PBEsol": 3.6, "r²SCAN": 5.0, "HSE06": 23.2}, "run_times": ["single points of the ground state in VASP, in PBEsol, then r²SCAN, then HSE06, 2 runs (230 to 231 atoms): 1,872 to 2,427 s each on 32 vCPUs (AMD EPYC).", "single points with a core hole in VASP, in PBEsol, then r²SCAN, then HSE06, 12 runs (230 to 231 atoms): 1,421 to 2,469 s each on 32 vCPUs (AMD EPYC, Intel Xeon).", "single points with a core hole and no empty bands in VASP, from PBEsol's ground state, in PBEsol (230 atoms): 303 s on 32 vCPUs (Intel Xeon)."]}